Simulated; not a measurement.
{"film": "NiAl", "face": "NiAl(100)", "precursor": "Ni(acac)2", "co_reactants": ["Al(CH3CH(CH2)CH3)3"], "abbreviations": {"CH3CH(CH2)CH3": "isobutyl, C4H9", "Hacac": "acetylacetone (enol), C5H8O2", "acac": "acetylacetonate, C5H7O2"}, "about": "A calculated cycle of thermal atomic layer deposition (ALD), in growth on one face of the film itself, so it says nothing of nucleation on another material. Its values are calculated, and use a measurement only where they say so. The precursor and the process may never have been tried, and volatility wasn't calculated. * marks an adsorbed species, (g) a gas and (s) a solid. Formulas show which atoms are joined, and no multiple bonds.", "caveat": "In rev-vdW-DF2's tests of this slab with Cl, CO and an adatom, a finer k-mesh than the energies' moved an energy of adsorption by up to 0.02 eV (1.4%), a wider cell (where the site was the same) by 0.007 eV (0.4%), and more held layers by 0.03 eV (1.9%), where the percentages are of those energies' mean size.", "series": ["Thermal ALD on NiAl(100) with Al(CH3CH(CH2)CH3)3, in which the metal's precursor changes", "Thermal ALD on NiAl(100) from Ni(acac)2, in which the co-reactant changes", "Thermal ALD from Ni(acac)2 and Al(CH3CH(CH2)CH3)3, in which the film or its face changes"], "conditions": "Ni(acac)2 at 10 Pa for 2 s, then Al(CH3CH(CH2)CH3)3 at 100 Pa for 10 s, each followed by 5 s in vacuum.", "method": {"slab": "The slab was cut from the crystal at rev-vdW-DF2's lattice (a = 2.881 Å), and is 8.6 Å thick, with its lowest 57% of atoms held and Al outermost. In rev-vdW-DF2 its surface energy is 26% above that of the lowest face that was tried, (110), at chemical potentials midway between those of the film's equilibria with its two neighbouring solids.", "dft": "Plane-wave PAW DFT in our DFT code. Each adsorbed fragment and each step was calculated alone on a slab about 11 to 14 Å wide. Learned potentials proposed poses and paths, and rev-vdW-DF2 gave the structures and the adsorbates' harmonic vibrations. r²SCAN+rVV10, optB88-vdW and RPBE are single points on those. optB88-vdW is close kin to rev-vdW-DF2, so their agreement shows little. RPBE has no dispersion, and can leave a molecule unbound on those structures, which acts as a false barrier to its landing, so its kinetics means little for bulky precursors.", "network": "The steps were listed by rule: the loss of each ligand, the scissions of small fragments, chosen transfers of H and of ligands, and the ways to volatile products. A step outside that list may be faster. A metal complex or silane that any of our cycles doses is taken only in the pose in which it lands, even where a step makes it on the face. Some have a form that is lower by 0.2 to about 2 eV, so such a step can be far too slow. A larger ligand breaks down only by the one or two routes that a rough search with the learned potential PET-MAD found easiest, and takes H in one order. That choice matters: for one Ru precursor, adding other cycles' carbon fragments cut the growth 7 to 600 times, and the precursor's own deposition thousands of times. The co-reactant by itself runs on all this cycle's steps, which depend on the precursor's ligands, so its own deposit, and whether growth counts as self-limited, can differ greatly between cycles on one face.", "rates": "Harmonic transition-state theory, on the adsorbates' own modes less a saddle's lowest, with those under 50 cm⁻¹ raised to that, and ideal gases with their full entropy. There's no tunnelling, and equivalent paths count once. Diffusion and a molecule's landing in its adsorbed state are assumed to have no barrier. An atom joins or leaves a solid, with no barrier, as a bare adatom. On a flat face a lone one usually lies well above the solid, so the last ligand may leave more easily at a real step or island. A metal atom can also do so with one of the face's O, as at a kink, and in a further run with one halogen. Either can give etching, which may or may not be real. Where DFT's layers of a compound film's own elements, or of Al or Zn, gather into islands, atoms also pass straight between those and the solids, which can speed etching as well as growth, though a step's values are a lone adatom's. Other atoms first have to leave theirs.", "simulation": "Our own mean-field rate equations, with 15 sites a nm² and nothing fitted to measurements, ran from the clean face for up to 100 cycles. Residues can go on building up for thousands, so even a growth that isn't marked as still changing may later fall, or stop. By-products never return, one with a metal, Si or B but no C or H leaves no faster than its vapour pressure in that functional allows (where it isn't also a reactant, and the calculated solids and 100 Pa of O2 can make it up; RPBE's is often many powers of ten above the others', and can give false etching), and the face keeps its structure. In a cycle, residues stay on top and block the face, and a solid that their chemical potentials favour is only noted. The precursor was also run by itself, on the steps that all its cycles on this face share, and once more with its metal's carbides, nitrides, oxides and phosphides free to grow and one atomic layer of the film within reach. Any carbon of its own can also become graphite, with no barrier, in a third such run, and in no other. In those three its own O, and its N except on a nitride, are crowded as its other fragments are. No other solid has a surface of its own, so the model can miss the growth of an oxide that ends a real window. The cycles ended sooner only where they repeated exactly, or were very slow to integrate. Any others are marked as still changing if their deposit varied by over 5% plus 0.005 atoms a nm² in the last 30, unless they swing. A swing's mean can depend on the time steps. The metal and each calculated compound of the film's two elements can grow, with no barrier to nucleation or to mixing, though a bare metal atom reaches a compound only through its pure solid, and one atomic layer of the earlier film can react in each cycle, or in the whole of a reactant's run by itself. Many windows rest on that depth. Bare foreign adatoms that are under 1e-20 a site name no solid, unless the face also holds islands of them, or bare carbon chains.", "crowding": "A fragment's binding weakens as in DFT's layers of it, or of one with the same two or more atoms other than H, and steeply beyond the densest, which a small cell can make too sharp for a large ligand. Any other, and NH3, is raised by the layer's spreading pressure times its van der Waals footprint, and if it's volatile by at most its binding. Any attraction in DFT's layers is left out, unless single atoms gather into islands. A gas with a calculated vapour pressure counts as volatile above 1e-4 Pa, a sharp switch that can itself start or stop the growth. Only this cycle's own layers lend their curves, so another cycle on this face may crowd the same fragment differently. A molecule that may lie on top of the layer takes almost no room, so one that evaporates slowly can pile up past a layer. A metal complex's saddle is raised as its reactants are, and any other by the mean of its two sides. There are no hydrogen bonds between unlike species, so NH3 and H2O are hindered too much. In 5678 of our rev-vdW-DF2 calculations of a fragment or a saddle in a layer of another, made after this rule was chosen, the mean rise was 0.52 eV, and 0.80 eV by this rule, whose mean error was 0.50 eV (77% of the rises' mean size). 40% of those layers were of O, CO, Cl or F, and 75% on pure metals. A full layer can jam, since a step's products need their whole size in it, which can give a false lack of growth. Growth can be very sensitive to those sizes: making one residue 7% smaller cut one cycle's a hundredfold, and giving fragments that differ only in H their own sizes, in place of one, moved some onsets by over 200 K, in several functionals alike. The model also assumes that H crowds only H, that bare metal atoms crowd only each other, that a co-reactant's own O, N, halogen, Si, B, Al or Zn species crowd only each other (but for O beside a halide or oxide precursor), and that all the rest crowd each other. In DFT's layers those groups do crowd each other. The assumption stands in for a real layer's defects and for reactions on top of it, so the groups' amounts can add up to more than a real face holds. One further run has a single group. Where a layer was calculated in two cells, and its lone fragment binds more strongly in the wider one than in the narrower, that gain is left out, as is any smaller repulsion."}, "checks_against_measurements": ["This model missed our pass mark against published processes (70% of each outcome right, and temperatures within 50 K, better than guessing their median and 75% in order). So did an earlier version, whose cases guided its changes. It ran at its own doses, on flat faces, and is fitted to no case, but wasn't built blind to any. Growth counted, self-limited or not, at any temperature that the paper tried, unless one foreign solid stayed favoured. The figures are rev-vdW-DF2's. Its new cases are too few for a pass. Of 6 processes that grew the metal, it grew it in 3, but all of those are just old cases with one more dose. In 6 that grew an oxide or a nitride, it grew no metal, but nothing else either. For 7 precursors, its temperatures of decomposition were a mean 219 K from the published ones (42% of the absolute temperature; +162 K with its sign), or 120 K (23%; +40 K) if their carbon can become graphite, against 85 K for guessing their median. Many of the published ones are only upper bounds, and one is disputed. On the old cases, which are no test of the changes, it grew the metal in 19 of the 24 that did (RPBE in 4, and rev-vdW-DF2 in 2 if every adsorbate crowds every other), and wrongly in 3 of the 11 that didn't. It was off by 78 K (16%; +58 K) in 18 lowest reported temperatures of growth, against 47 K for guessing, and by 267 K (50%; +255 K) in 8 of decomposition, or 126 K (24%; +37 K) with graphite, against 86 K. Temperatures outside 50 to 650 °C count as those ends, and without graphite 9 of the 15 precursors didn't decompose below 650 °C. Most of the processes that grew the metal burn the ligands of Ru, Rh or Ir, and none confirms the model's growth from a chloride, or of a silicide or an aluminide.", "The model also missed our pass mark on published processes for Co, Cu, Ni, Pt, W and four nitrides, with no silicide or aluminide among them. They were listed beforehand, but the model was then changed after runs on closely related cycles, and a few weren't calculated. In rev-vdW-DF2 it grew the metal in 13 of 15 that did (7 if every adsorbate crowds every other, and 4 in RPBE), though two of those were only a Cu precursor's own decomposition. The count stayed at 13 until more of nitrogen's steps were added, which made it 14, but that came after these results had been seen, so the gain is no test. It grew the metal in just 2 of 12 more that had been set aside as poorer tests. It grew a conducting nitride in 2 of 10 that did, and only from 450 °C. Of 28 that gave an oxide, another nitride or nothing, it wrongly grew the conductor in 11 (4 with that crowding), and nothing in 14. With O₂ or O₃ as the only co-reactant, all 12 processes of Co, Cu, Ni and W really gave oxides, but it gave the metal in 7. It was off by a mean 122 K (23% of the absolute temperature; +89 K with its sign) in 11 lowest reported temperatures of growth, most of all on the nitrides, against 79 K for guessing their median. In 11 temperatures of decomposition, many only bounds and none on Cu or Ni, it was off by 264 K (51%; +264 K), or 135 K (26%; +84 K) with graphite, against 66 K. Those figures count as 650 °C the 2 that didn't grow below that, and the 7 that didn't decompose (1 with graphite).", "Against the tabulated enthalpies of 26 whole reactions of 12 precursors (halides, carbonyls and RuO₄), for each molecule of precursor, the mean absolute error was 1.57 eV (47% of the mean size) in rev-vdW-DF2, 1.59 (47%) in r²SCAN+rVV10, 1.94 (57%) in optB88-vdW and 1.76 (52%) in RPBE. Every one was too far uphill in every method, so the methods' spread doesn't show this error. VASP repeated three of them in all but RPBE, and was a further 0.05 to 0.36 eV uphill (2% to 13% of the error). In rev-vdW-DF2, 93 differences between them of over 0.3 eV (5.1 on average) were 15% off, and 95% had the right sign. So rev-vdW-DF2 missed our pass mark (0.5 eV and 15%). For 3 that burn two precursors' ligands, the mean absolute error was 5.53 eV (8.9% of the mean size) in rev-vdW-DF2, 4.46 (7.1%) in r²SCAN+rVV10, 5.67 (9.1%) in optB88-vdW and 4.88 (7.8%) in RPBE. So rev-vdW-DF2 missed our pass mark (the same).", "Against 15 barriers of small molecules on Ru, Rh, Ir and NiAl, derived from measurements (three are those of functionals that match molecular beams, one of them RPBE), the mean absolute error was 0.41 eV (46% of the mean size) in rev-vdW-DF2, 0.50 (55%) in r²SCAN+rVV10, 0.35 (39%) in optB88-vdW and 0.16 (18%) in RPBE. On average rev-vdW-DF2 put the 7 from the gas 0.56 eV (77%) too low, the 5 splittings on the surface 0.29 eV (31%) too low and the 3 recombinations 0.28 eV (22%) too high. In rev-vdW-DF2, 29 differences between them of over 0.2 eV (0.87 on average) were 58% off, and 86% had the right sign. So rev-vdW-DF2 missed our pass mark (0.2 eV and 25%, with differences under 50% off and 85% right in sign). RPBE met it. Trends between faces are barely tested. No measured case had a halogen, a precursor or a large ligand, or was on Mo or a silicide.", "Against 9 binding energies of H, O and small molecules on Ru, Rh and Ir, derived from measurements, the mean absolute error was 0.33 eV (29% of the mean size) in rev-vdW-DF2, 0.49 (43%) in r²SCAN+rVV10, 0.33 (29%) in optB88-vdW and 0.29 (25%) in RPBE. In rev-vdW-DF2, all of them were too strong. RPBE's error is mostly that of NH₃ and two alkanes, which it binds too weakly or not at all. In rev-vdW-DF2, 7 differences between them of over 0.2 eV (0.61 on average) were 25% off, and 100% had the right sign. So rev-vdW-DF2 missed our pass mark (0.2 eV and 25%, with differences under 50% off and 85% right in sign). Trends between faces are barely tested. No measured case had a halogen, a precursor or a large ligand, or was on Mo or a compound."], "this_network": {"fragments": 81, "steps": {"with a saddle": 107, "with no saddle on their lowest proposed path": 2, "with an estimated top": 5}, "layers": 14}, "how_steps_are_given": "Each functional's list is the reaction energy and the barrier (electronic, in eV), and log10 of the rate constant per second at 200, 300 and 400 °C. All are for the bare face, and count from reactants that lie apart, so crowding changes them. A rate is the constant times each reactant's coverage, and a landing's is for one site at its dose's pressure. The bonds and the prefactor are rev-vdW-DF2's, and the prefactor goes with the electronic barrier at 300 °C. The lists of fastest steps rank only scissions, chosen transfers and desorption, and not additions or most other reverse steps, which may be faster.", "cycle": {"simulation": "rev-vdW-DF2's at 400 °C", "outcome": "no growth of NiAl, with solid Al2O3 favoured", "route": "A closed route for one unit of film, which doesn't run at any useful rate. It's pieced together from the commonest steps in any of that simulation's cycles, with a preference for taking up a co-reactant and for ordinary by-products.", "net": {"reaction": "3 Al(CH3CH(CH2)CH3)3(g) + Ni(acac)2(g) → NiAl(s) + 2 Al(CH3CH(CH2)CH3)2(acac)(g) + 5 CH3C(CH2)CH3(g) + 5/2 H2(g)", "electronic energy, and free energy at 200, 300 and 400 °C with each gas at 1 bar, in eV": {"rev-vdW-DF2": [-2.32, -6.76, -7.54, -8.33], "r²SCAN+rVV10": [-2.01, -6.45, -7.23, -8.02], "optB88-vdW": [-2.22, -6.66, -7.44, -8.23], "RPBE": [-2.86, -7.3, -8.08, -8.86]}, "agreement": "The functionals agree on the sign at 300 °C, where they differ by up to 0.85 eV, or 11% of its mean size.", "by_other_methods": {"about": "Enthalpy at 298 K, partly from measurement. The gases and the solid's free atoms are in each method, in Gaussians, with rev-vdW-DF2's vibrations. The atoms condense by their elements' measured enthalpies of sublimation (CRC Handbook, 2000), and a compound forms from its elements in rev-vdW-DF2. It has no spin–orbit coupling, whose lowering of a heavy atom would put deposition further downhill. No rate or simulation uses it. Against the tabulated enthalpies of 12 reductions of gaseous halides and oxides by H₂, the mean absolute error was 0.46 eV (20% of the mean size) in ωB97M-V, 0.55 (23%) in ωB97M(2) and 0.35 (15%) in CCSD(T). So ωB97M-V missed our pass mark (0.5 eV and 15%). On the 26 reactions by which the slabs' methods were checked, the mean absolute error was 0.72 eV (21% of the mean size) in ωB97M-V, 0.85 (25%) in ωB97M(2) and 0.32 (9.4%) in CCSD(T). On the 3 that burn ligands, the mean absolute error was 1.68 eV (2.7% of the mean size) in ωB97M-V, 1.68 (2.7%) in ωB97M(2) and 0.32 (2.1%) in CCSD(T) (on the 1 that gave a value). No scored case had Rh or Ir. The double hybrid ωB97M(2) can break down on Ni and Co complexes: it gives 4.0 eV for Ni(CO)4 → Ni + 4 CO, over twice CCSD(T)'s 1.9. No scored case had Co.", "enthalpy_at_25_°C_eV": {"CCSD(T)": -2.65, "ωB97M-V": -2.8, "ωB97M(2)": -2.11}}}, "doses": [{"dose": "Ni(acac)2", "sum": "Ni(acac)2(g) + 3 Al* → NiAl(s) + 2 Al(acac)*", "steps": [{"step": "Ni(acac)2(g) → Ni(acac)2*", "rev-vdW-DF2": [-6.69, 0.0, 3.7, 3.7, 3.6], "r²SCAN+rVV10": [-7.03, 0.0, 3.7, 3.7, 3.6], "optB88-vdW": [-6.88, 0.0, 3.7, 3.7, 3.6], "RPBE": [-3.77, 0.0, 3.7, 3.7, 3.6]}, {"step": "Ni(acac)2* → Ni(acac)* + acac*", "rev-vdW-DF2": [-0.8, 0.35, 9.2, 9.9, 10.3], "r²SCAN+rVV10": [-0.6, 0.47, 8.0, 8.8, 9.4], "optB88-vdW": [-0.92, 0.34, 9.4, 10.0, 10.4], "RPBE": [-0.91, 0.35, 9.2, 9.8, 10.3], "bonds_at_the_saddle": "Ni–O 2.77 Å", "log10_prefactor": 12.9}, {"step": "Ni(acac)* → Ni* + acac*", "rev-vdW-DF2": [-0.41, 0.23, 10.3, 10.7, 11.0], "r²SCAN+rVV10": [-0.22, 0.27, 9.9, 10.4, 10.7], "optB88-vdW": [-0.51, 0.23, 10.2, 10.7, 11.0], "RPBE": [-0.31, 0.22, 10.4, 10.8, 11.1], "bonds_at_the_saddle": "Ni–O 2.24 Å", "log10_prefactor": 12.7}, {"step": "Al* + acac* → Al(acac)*", "times": "2", "note": "Its top is the highest of several saddles.", "rev-vdW-DF2": [0.66, 1.05, 2.2, 4.2, 5.7], "r²SCAN+rVV10": [0.66, 1.21, 0.5, 2.8, 4.5], "optB88-vdW": [0.73, 1.06, 2.1, 4.2, 5.6], "RPBE": [0.7, 1.08, 1.9, 4.0, 5.5], "bonds_at_the_saddle": "Al–O 1.88 Å", "log10_prefactor": 13.5}, {"step": "Ni* → Ni(s)", "reaction_energy_eV": {"rev-vdW-DF2": 0.21, "r²SCAN+rVV10": -0.05, "optB88-vdW": 0.28, "RPBE": 0.38}}, {"step": "Ni(s) + Al* → NiAl(s)", "reaction_energy_eV": {"rev-vdW-DF2": -0.79, "r²SCAN+rVV10": -0.84, "optB88-vdW": -0.71, "RPBE": -0.78}}]}, {"dose": "Al(CH3CH(CH2)CH3)3", "sum": "3 Al(CH3CH(CH2)CH3)3(g) + 2 Al(acac)* → 2 Al(CH3CH(CH2)CH3)2(acac)(g) + 3 Al* + 5 CH3C(CH2)CH3(g) + 5/2 H2(g)", "steps": [{"step": "Al(CH3CH(CH2)CH3)3(g) → Al(CH3CH(CH2)CH3)3*", "times": "3", "rev-vdW-DF2": [-1.78, 0.0, 4.8, 4.7, 4.7], "r²SCAN+rVV10": [-1.91, 0.0, 4.8, 4.7, 4.7], "optB88-vdW": [-1.93, 0.0, 4.8, 4.7, 4.7], "RPBE": [0.15, 0.15, -3.0, -2.7, -2.4]}, {"step": "Al(CH3CH(CH2)CH3)3* → Al(CH3CH(CH2)CH3)2* + CH3CH(CH2)CH3*", "times": "3", "rev-vdW-DF2": [0.03, 12.3, 12.3, 12.4], "r²SCAN+rVV10": [-1.02, 0.07, 11.8, 12.0, 12.1], "optB88-vdW": [-0.91, 0.02, 12.4, 12.4, 12.5], "RPBE": [-1.28, 0.0, 13.0, 12.9, 12.9], "bonds_at_the_saddle": "Al–C 2.56 Å", "log10_prefactor": 12.6}, {"step": "Al(CH3CH(CH2)CH3)2* → Al(CH3CH(CH2)CH3)* + CH3CH(CH2)CH3*", "times": "3", "rev-vdW-DF2": [-0.84, 0.16, 10.9, 11.2, 11.5], "r²SCAN+rVV10": [-0.83, 0.22, 10.3, 10.7, 11.0], "optB88-vdW": [-0.87, 0.14, 11.2, 11.4, 11.6], "RPBE": [-1.08, 0.1, 11.6, 11.8, 11.9], "bonds_at_the_saddle": "Al–C 2.68 Å", "log10_prefactor": 12.7}, {"step": "Al(CH3CH(CH2)CH3)* → Al* + CH3CH(CH2)CH3*", "times": "3", "rev-vdW-DF2": [-0.28, 0.68, 5.5, 6.7, 7.5], "r²SCAN+rVV10": [-0.34, 0.7, 5.3, 6.5, 7.4], "optB88-vdW": [-0.27, 0.74, 4.9, 6.2, 7.1], "RPBE": [0.06, 1.11, 1.0, 3.0, 4.4], "bonds_at_the_saddle": "Al–C 2.61 Å", "log10_prefactor": 12.7}, {"step": "Al(acac)* + CH3CH(CH2)CH3* → Al(CH3CH(CH2)CH3)(acac)*", "times": "2", "rev-vdW-DF2": [-0.4, 1.4, 3.2, 4.5], "r²SCAN+rVV10": [-0.57, 0.93, 1.9, 3.6, 4.9], "optB88-vdW": [-0.52, 0.97, 1.5, 3.3, 4.6], "RPBE": [-0.55, 1.17, -0.7, 1.5, 3.1], "bonds_at_the_saddle": "Al–C 2.87 Å", "log10_prefactor": 11.8}, {"step": "Al(CH3CH(CH2)CH3)(acac)* + CH3CH(CH2)CH3* → Al(CH3CH(CH2)CH3)2(acac)*", "times": "2", "rev-vdW-DF2": [0.68, 1.11, -0.2, 2.0, 3.5], "r²SCAN+rVV10": [0.71, 1.13, -0.4, 1.8, 3.3], "optB88-vdW": [0.73, 1.2, -1.1, 1.2, 2.8], "RPBE": [0.8, 1.33, -2.6, 0.0, 1.8], "bonds_at_the_saddle": "Al–C 2.18 Å", "log10_prefactor": 11.7}, {"step": "Al(CH3CH(CH2)CH3)2(acac)* → Al(CH3CH(CH2)CH3)2(acac)(g)", "times": "2", "rev-vdW-DF2": [3.43, 3.43, -15.5, -9.1, -4.6], "r²SCAN+rVV10": [3.77, 3.77, -19.1, -12.0, -7.1], "optB88-vdW": [3.62, 3.62, -17.5, -10.7, -6.0], "RPBE": [1.01, 1.01, 10.3, 12.2, 13.1], "log10_prefactor": 21.1}, {"step": "CH3CH(CH2)CH3* → CH3C(CH2)CH3* + H*", "times": "5", "rev-vdW-DF2": [-0.3, 0.74, 6.1, 7.4, 8.2], "r²SCAN+rVV10": [-0.28, 0.78, 5.7, 7.0, 7.9], "optB88-vdW": [-0.36, 0.73, 6.2, 7.4, 8.3], "RPBE": [-0.08, 0.82, 5.3, 6.7, 7.6], "bonds_at_the_saddle": "C–H 2.00 Å", "log10_prefactor": 13.9}, {"step": "CH3C(CH2)CH3* → CH3C(CH2)CH3(g)", "times": "5", "rev-vdW-DF2": [1.6, 1.6, 0.7, 3.6, 5.6], "r²SCAN+rVV10": [1.68, 1.68, -0.3, 2.8, 4.9], "optB88-vdW": [1.67, 1.67, -0.1, 2.9, 5.0], "RPBE": [0.68, 0.68, 10.4, 11.6, 12.4], "log10_prefactor": 17.6}, {"step": "2 H* → H2*", "times": "5/2", "rev-vdW-DF2": [1.0, 1.2, 0.7, 2.9, 4.5], "r²SCAN+rVV10": [1.13, 1.35, -0.9, 1.6, 3.4], "optB88-vdW": [1.07, 1.28, -0.2, 2.2, 3.9], "RPBE": [0.84, 1.16, 1.1, 3.3, 4.8], "bonds_at_the_saddle": "H–H 0.83 Å", "log10_prefactor": 13.5}, {"step": "H2* → H2(g)", "times": "5/2", "rev-vdW-DF2": [0.04, 0.04, 11.3, 11.2, 11.1], "r²SCAN+rVV10": [0.03, 0.03, 11.4, 11.3, 11.2], "optB88-vdW": [0.05, 0.05, 11.2, 11.1, 11.0], "RPBE": [0.0, 0.0, 11.7, 11.5, 11.4], "log10_prefactor": 11.5}]}]}, "competing_reactions": {"fastest_steps_of_each_reactant_and_ligand": {"Ni(acac)2*": [{"step": "Ni(acac)2* → Ni(acac)* + acac*", "values": "as above"}, {"step": "Ni(acac)2* → Ni(CH3C(O)CHC(CH2)O)(acac)* + H*", "rev-vdW-DF2": [-0.5, 0.84, 5.4, 6.7, 7.6], "r²SCAN+rVV10": [-0.54, 0.96, 4.1, 5.6, 6.7], "optB88-vdW": [-0.58, 0.81, 5.7, 6.9, 7.7], "RPBE": [-0.48, 0.92, 4.6, 6.0, 7.0], "bonds_at_the_saddle": "C–H 1.67 Å", "log10_prefactor": 14.0}, {"step": "Ni(acac)2* + H* → Ni(acac)* + Hacac*", "note": "Its top isn't a converged saddle, but is held where a learned potential's was.", "rev-vdW-DF2": [0.01, -14.9, -9.9, -6.5], "r²SCAN+rVV10": [0.09, 2.7, -15.6, -10.5, -7.0], "optB88-vdW": [0.08, 2.75, -16.1, -11.0, -7.3], "RPBE": [-0.29, 2.56, -14.1, -9.2, -5.9], "log10_prefactor": 13.2}, {"step": "Ni(acac)2* → Ni(acac)2(g)", "rev-vdW-DF2": [6.69, 6.69, -50.5, -37.9, -29.1], "r²SCAN+rVV10": [7.03, 7.03, -54.1, -40.9, -31.6], "optB88-vdW": [6.88, 6.88, -52.5, -39.6, -30.5], "RPBE": [3.77, 3.77, -19.4, -12.2, -7.3], "log10_prefactor": 20.9}], "Al(CH3CH(CH2)CH3)3*": [{"step": "Al(CH3CH(CH2)CH3)3* → Al(CH3CH(CH2)CH3)2* + CH3CH(CH2)CH3*", "values": "as above"}, {"step": "Al(CH3CH(CH2)CH3)3* → Al(CH3CH(CH2)CH3)3(g)", "rev-vdW-DF2": [1.78, 1.78, 0.2, 3.5, 5.8], "r²SCAN+rVV10": [1.91, 1.91, -1.2, 2.4, 4.8], "optB88-vdW": [1.93, 1.93, -1.4, 2.2, 4.6], "RPBE": [-0.15, 0.0, 13.0, 13.1, 13.1], "log10_prefactor": 19.2}], "acac*": [{"step": "acac* → CH3CCHC(CH3)O* + O*", "rev-vdW-DF2": [0.25, 10.6, 11.0, 11.4], "r²SCAN+rVV10": [-1.04, 0.26, 10.5, 11.0, 11.3], "optB88-vdW": [-1.03, 0.19, 11.3, 11.6, 11.8], "RPBE": [-1.25, 0.22, 10.9, 11.3, 11.6], "bonds_at_the_saddle": "C–O 2.06 Å", "log10_prefactor": 13.3}, {"step": "acac* → CH3C(CH)O* + CH3CO*", "rev-vdW-DF2": [-0.49, 0.42, 9.3, 10.2, 10.8], "r²SCAN+rVV10": [-0.61, 0.32, 10.4, 11.1, 11.5], "optB88-vdW": [-0.53, 0.43, 9.3, 10.1, 10.7], "RPBE": [-0.87, 0.11, 12.7, 12.9, 13.1], "bonds_at_the_saddle": "C–C 2.23 Å", "log10_prefactor": 13.9}, {"step": "acac* → CH3C(O)CHC(CH2)O* + H*", "rev-vdW-DF2": [-0.83, 0.74, 6.4, 7.5, 8.4], "r²SCAN+rVV10": [-0.97, 0.8, 5.8, 7.1, 8.0], "optB88-vdW": [-0.81, 0.78, 6.0, 7.2, 8.1], "RPBE": [-0.76, 0.73, 6.5, 7.6, 8.4], "bonds_at_the_saddle": "C–H 1.58 Å", "log10_prefactor": 14.1}], "CH3CH(CH2)CH3*": [{"step": "CH3CH(CH2)CH3* → CH3C(CH2)CH3* + H*", "values": "as above"}]}, "the_precursor_alone": {"about": "One dose and purge of the precursor on the clean face at 400 °C, in rev-vdW-DF2's simulation.", "gases_given_off_less_taken_up_per_nm2": {"H2(g)": 4.8, "Ni(acac)2(g)": -2.6, "CH3CCH(g)": 1.7, "CH3CHO(g)": 1.0, "C2H2(g)": 0.71, "CH2CCHCCH(g)": 0.49}, "left_on_each_nm2": {"O*": 6.8, "Ni*": 3.9, "CHCCHCC*": 1.7, "Al(acac)*": 1.3}, "doubt": "For its gases to leave at 400 °C, the model's crowding has to weaken their binding: CH2CCHCCH's by at least 1.7 eV. On a real face they may stay, or react in another way.", "one_of_its_routes": "2 NiAl(s) + Ni(acac)2(g) → 2 Al(acac)* + 3 Ni*", "steps": [{"step": "Ni(acac)2(g) → Ni(acac)2*", "values": "as above"}, {"step": "Ni(acac)2* → Ni(acac)* + acac*", "values": "as above"}, {"step": "Ni(acac)* → Ni* + acac*", "values": "as above"}, {"step": "Al* + acac* → Al(acac)*", "times": "2", "values": "as above"}, {"step": "1/4 Ni3Al4(s) → 3/4 Ni(s) + Al*", "times": "8/3", "reaction_energy_eV": {"rev-vdW-DF2": 0.59, "r²SCAN+rVV10": 0.63, "optB88-vdW": 0.53, "RPBE": 0.58}}, {"step": "Ni(s) → Ni*", "times": "2", "reaction_energy_eV": {"rev-vdW-DF2": -0.21, "r²SCAN+rVV10": 0.05, "optB88-vdW": -0.28, "RPBE": -0.38}}, {"step": "3 NiAl(s) + Al* → Ni3Al4(s)", "times": "2/3", "reaction_energy_eV": {"rev-vdW-DF2": 0.03, "r²SCAN+rVV10": 0.0, "optB88-vdW": 0.02, "RPBE": 0.04}}]}, "by_thermodynamics": {"about": "Each reactant's most favourable overall reaction by itself or with the film, whatever its rate, among the calculated solids and this network's gases, by rev-vdW-DF2's free energy at 300 °C.", "Ni(acac)2": {"reaction": "49/6 NiAl(s) + Ni(acac)2(g) → 11/6 Ni5Al3(s) + 4/3 Al2O3(s) + 13/2 C(s) + 7/2 CH4(g)", "electronic energy, and free energy at 200, 300 and 400 °C with each gas at 1 bar, in eV": {"rev-vdW-DF2": [-14.04, -14.95, -15.09, -15.22], "r²SCAN+rVV10": [-14.56, -15.47, -15.61, -15.74], "optB88-vdW": [-14.87, -15.79, -15.92, -16.05], "RPBE": [-11.12, -12.04, -12.17, -12.3]}, "agreement": "The functionals agree on the sign at 300 °C, where they differ by up to 3.75 eV, or 26% of its mean size."}, "Al(CH3CH(CH2)CH3)3": {"reaction": "2 NiAl(s) + Al(CH3CH(CH2)CH3)3(g) → Ni2Al3(s) + 21/4 C(s) + 27/4 CH4(g)", "electronic energy, and free energy at 200, 300 and 400 °C with each gas at 1 bar, in eV": {"rev-vdW-DF2": [-3.13, -6.94, -7.64, -8.32], "r²SCAN+rVV10": [-3.15, -6.96, -7.66, -8.35], "optB88-vdW": [-3.13, -6.94, -7.64, -8.32], "RPBE": [-3.36, -7.17, -7.88, -8.56]}, "agreement": "The functionals agree on the sign at 300 °C, where they differ by up to 0.24 eV, or 3% of its mean size."}}, "decomposition_in_the_gas": {"method": "Single points in Gaussian bases in our DFT code, on PBE0-D3(BJ) structures, for the single steps that a search with the learned potential OrbMol-v2 found likeliest. Saddles have transition-state theory's rates, and bonds that break without one a ceiling, from rejoining at every collision. The rates are for 10 Pa of the vapour in 100 Pa of N2, and are forward ones alone, so less is lost where the products rejoin. Surfaces, chains and routes of several steps aren't counted, and can be far faster. Against 5 measured rates of silanes' and aluminium alkyls' eliminations at high pressure, the rates were off by a mean factor of 18.1 in ωB97M-V, 19.8 in PBE0-D3(BJ) and 86.0 in r²SCAN-D4. As free-energy barriers, in ωB97M-V, 8 differences between them of over 0.2 eV (0.68 on average) were 29% off, and 100% had the right sign. So ωB97M-V missed our pass mark (tenfold, with differences under 50% off and 85% right in sign). No transition metal's rate was checked, nor the slowing at low pressure. These rates aren't in the simulation.", "Ni(acac)2": {"fastest_at_400_°C": "Ni(acac)2 → Ni(acac)(CH3) + CH3C(O)CHCO", "doubts": ["Some of these results are doubtful; see the notes after them."], "log10 of a ceiling on the calculated channels' forward rate per second at 200, 300 and 400 °C": {"ωB97M-V": [-10.2, -6.0, -3.0], "PBE0-D3(BJ)": [-9.4, -5.3, -2.4], "r²SCAN-D4": [-10.0, -4.3, -0.3], "ωB97M(2)": [-12.4, -6.2, -1.9], "CCSD(T)": [-10.5, -4.7, -0.6]}, "notes_on_the_results": {"doubts": ["The fastest channel, Ni(acac)2 → Ni(acac)(CH3) + CH3C(O)CHCO, needs a change of spin, so its real rate may be lower by many powers of ten.", "ωB97M-V's barrier of Ni(acac)2 → Ni(acac)(CH3) + CH3C(O)CHCO is 31 kJ/mol above CCSD(T)'s 192 (both electronic), so the main value is unsure."]}}, "Al(CH3CH(CH2)CH3)3": {"fastest_at_400_°C": "Al(CH3CH(CH2)CH3)3 → AlH(CH3CH(CH2)CH3)2 + CH3C(CH2)CH3", "doubts": ["Some of these results are doubtful; see the notes after them."], "log10 of the calculated channels' forward rate per second at 200, 300 and 400 °C": {"ωB97M-V": [1.4, 3.6, 5.1], "PBE0-D3(BJ)": [2.2, 4.3, 5.7], "r²SCAN-D4": [3.6, 5.4, 6.4], "ωB97M(2)": [1.1, 3.3, 4.9], "CCSD(T)": [1.1, 3.3, 4.9]}, "notes_on_the_results": {"doubts": ["This molecule is one of the check's. At 140 °C and high pressure, ωB97M-V's rate for single molecules is 280 times too fast."]}}}}, "simulated_growth": {"about": "Simulated every 25 °C. Growth is the metal's atoms a nm² in the last cycle, and counts from 0.15. It's unlimited, as in chemical vapour deposition, if it's over 30 or if a dose of the precursor by itself still deposits over a quarter as much after 200 to 1,900 s of it, on the shared steps, which lack any traps or routes that this cycle's add. That deposit may then still be changing, by tenfold or more. What one reactant deposits otherwise is named at about that share, and etching is a net loss of the metal. Such rates assume an endless supply of gas. Self-limited growth needn't be saturated, since the cycle may clear the residues that stop a reactant by itself. A window is where growth is self-limited, the metal's share of the deposit is within 9 at.% of the film's, the precursor doesn't go on depositing with its residues, and no foreign solid is named. One is named only if it's favoured at the end of every dose (in unlimited growth, of the precursor's), among the elements and the incomplete set of compounds, nearly all binary, that were calculated. The face also has to hold over one atom a nm² of each of its foreign elements, even if only in whole ligands, so a solid may be favoured within a window too. Of several, the one that gains most for each of its atoms is named, though another may be more stable. Where the cycles swing, and no solid passes that test in all of them, one that passes it in over half of them is named. All four functionals put every checked deposition from a halide, a carbonyl or RuO4 too far uphill, by about half of its enthalpy's mean size, so a lack of growth, or etching, may be false even where they agree.", "doubt": "As the precursor lands, a ligand already lets go of much of its hold on the metal, so its binding includes that, and its first barriers aren't those of the whole molecule. Whether a search finds such a form is partly chance, and can make similar precursors' binding differ by over 2 eV. The precursor's carbon has no sink in the model's main runs, so any that stays shuts the face, and limits the growth by assumption. A lack of deposition by the precursor alone, or a window's upper end, is therefore no sign that it's stable. In the other limit, if its carbon can also become graphite with no barrier, which may be too easy, the precursor alone still stops up to 650 °C in rev-vdW-DF2. Other residues, or fragments that don't reach bare C, can still shut the face, so that is no sign of stability either. Near or below the simulated amounts of O*, DFT's layers rebuild the face or react, so their saturation is unsure, and a real face may go on reacting.", "rev-vdW-DF2": {"outcomes": {"50 to 75 °C": "no growth of NiAl, with solid C favoured; the co-reactant by itself, from the clean face, goes on depositing its own metal", "100 °C": "no growth of NiAl, with solid Al2O3 favoured; the co-reactant by itself, from the clean face, goes on depositing its own metal", "125 to 300 °C": "no growth of NiAl, with solid C favoured; the co-reactant by itself, from the clean face, goes on depositing its own metal", "325 to 375 °C": "no growth of NiAl, with solid C favoured", "400 to 475 °C": "no growth of NiAl, with solid Al2O3 favoured", "500 to 525 °C": "no growth of NiAl, with solid Al2O3 favoured; the co-reactant by itself, from the clean face, goes on depositing its own metal", "550 to 575 °C": "the cycles deposit an excess of the co-reactant's metal, with solid Al2O3 favoured; the co-reactant by itself, from the clean face, goes on depositing its own metal", "600 to 650 °C": "the cycles deposit an excess of the co-reactant's metal, off the film's composition, with solid C favoured; the co-reactant by itself, from the clean face, goes on depositing its own metal"}, "°C": [100, 150, 200, 250, 300, 350, 400], "Ni in a cycle": [0, 0, 0, 0, 0, 0, 0], "Al in a cycle": [0, 0, 0, 0, 0.0081, 0, 0], "Ni from the precursor alone, with no sink for its carbon": [-0.024, 0, 0, 0, 0, 0, 0], "Ni from the precursor alone, if its residues can form solids, and its carbon graphite, with no barrier": [-0.024, 0, 0, 0, 0, 0, 0], "atoms from Al(CH3CH(CH2)CH3)3 alone, in one dose after a long exposure of the clean face": [43, 180, 280, 410, 450, 0, 0], "still_changing_in_the_last_cycle": "75, 225 and 525 to 550 °C", "where_the_layer_swings_from_cycle_to_cycle_so_that_the_last_ones'_mean_is_given": "625 °C", "C left in broken ligands by its first dose": [11, 10, 10, 9.8, 9.5, 9.0, 8.5], "at_400_°C_where_the_cycles_give_no_growth": {"left_on_each_nm2": {"Al*": 10, "O*": 7.0, "Al(acac)*": 2.0, "CHCCHCC*": 1.4}, "most_limiting_step": "The face is still slowly filling with C, of which the doses remove less than they bring."}}, "r²SCAN+rVV10": {"outcomes": {"50 °C": "no growth of NiAl, with solid C favoured; the co-reactant by itself, from the clean face, goes on depositing its own metal", "75 to 100 °C": "no growth of NiAl, with solid Al2O3 favoured; the co-reactant by itself, from the clean face, goes on depositing its own metal", "125 °C": "no growth of NiAl, with solid C favoured; the co-reactant by itself, from the clean face, goes on depositing its own metal", "150 °C": "the cycles deposit an excess of the co-reactant's metal, with solid Al2O3 favoured; the co-reactant by itself, from the clean face, goes on depositing its own metal", "175 to 225 °C": "no growth of NiAl, with solid Al2O3 favoured; the co-reactant by itself, from the clean face, goes on depositing its own metal", "250 to 400 °C": "no growth of NiAl, with solid C favoured; the co-reactant by itself, from the clean face, goes on depositing its own metal", "425 to 450 °C": "no growth of NiAl, with solid Al2O3 favoured; the co-reactant by itself, from the clean face, goes on depositing its own metal", "475 to 550 °C": "no growth of NiAl, with solid Al2O3 favoured", "575 to 600 °C": "the cycles deposit an excess of the co-reactant's metal, with solid Al2O3 favoured", "625 to 650 °C": "the cycles deposit an excess of the co-reactant's metal, with solid Al2O3 favoured; the co-reactant by itself, from the clean face, goes on depositing its own metal"}, "°C": [100, 150, 200, 250, 300, 350, 400], "Ni in a cycle": [0, 0.02, 0, 0, 0, 0, 0], "Al in a cycle": [0, 9.2, 0, 0, 0.011, 0, 0], "Ni from the precursor alone, with no sink for its carbon": [0, 0, 0, 0, 0, 0, 0], "Ni from the precursor alone, if its residues can form solids, and its carbon graphite, with no barrier": [0, 0, 0, 0, 0, 0, 0], "atoms from Al(CH3CH(CH2)CH3)3 alone, in one dose after a long exposure of the clean face": [26, 110, 490, 620, 1500, 14000, 88000], "still_changing_in_the_last_cycle": "150, 300 to 325 and 575 °C", "C left in broken ligands by its first dose": [12, 12, 10, 9.0, 8.8, 8.6, 8.3], "at_400_°C_where_the_cycles_give_no_growth": {"left_on_each_nm2": {"Al*": 8.7, "O*": 7.2, "CHCCHCC*": 1.1, "Al(CH3CH(CH2)CH3)*": 1.0}, "most_limiting_step": "None was confirmed. Making Ni(CH3C(O)CHC(CH2)O)(acac)* → Ni(acac)* + CH3C(O)CHC(CH2)O* ten times faster both ways raises the growth a few cycles later from 5.3e-06 to 1.9e-05, the most of 22 tried that pile up no residue, but that gain fades. Over the last 20 of 200 more cycles the mean growth is 6.6e-06 with that haste, and 1.2e-05 without. No other step was followed so long."}}, "optB88-vdW": {"outcomes": {"50 to 150 °C": "no growth of NiAl, with solid Al2O3 favoured; the co-reactant by itself, from the clean face, goes on depositing its own metal", "175 to 300 °C": "no growth of NiAl, with solid C favoured; the co-reactant by itself, from the clean face, goes on depositing its own metal", "325 to 375 °C": "no growth of NiAl, with solid C favoured", "400 to 475 °C": "no growth of NiAl, with solid Al2O3 favoured", "500 to 525 °C": "no growth of NiAl, with solid Al2O3 favoured; the co-reactant by itself, from the clean face, goes on depositing its own metal", "550 to 600 °C": "the cycles deposit an excess of the co-reactant's metal, off the film's composition, with solid C favoured; the co-reactant by itself, from the clean face, goes on depositing its own metal", "625 to 650 °C": "the cycles deposit an excess of the co-reactant's metal, off the film's composition, with solid Al2O3 favoured; the co-reactant by itself, from the clean face, goes on depositing its own metal"}, "°C": [100, 150, 200, 250, 300, 350, 400], "Ni in a cycle": [0, 0, 0, 0, 0, 0, 0], "Al in a cycle": [0, 0, 0, 0, 0, 0, 0], "Ni from the precursor alone, with no sink for its carbon": [0, 0, 0, 0, 0, 0, 0], "Ni from the precursor alone, if its residues can form solids, and its carbon graphite, with no barrier": [0, 0, 0, 0, 0, 0, 0], "atoms from Al(CH3CH(CH2)CH3)3 alone, in one dose after a long exposure of the clean face": [27, 210, 240, 440, 4.3, 0, 0], "still_changing_in_the_last_cycle": "325 to 350 and 525 to 550 °C", "earlier_cycles_that_did_grow_where_the_last_doesn't,_if_ten_or_more": {"325 °C": 15}, "where_the_layer_swings_from_cycle_to_cycle_so_that_the_last_ones'_mean_is_given": "625 to 650 °C", "C left in broken ligands by its first dose": [11, 11, 6.9, 6.0, 5.9, 5.4, 5.6], "at_400_°C_where_the_cycles_give_no_growth": {"left_on_each_nm2": {"O*": 8.7, "Al*": 6.1, "Al(CH3CH(CH2)CH3)*": 3.2, "CHCCHCC*": 1.1}, "most_limiting_step": "None was confirmed. Making Ni(CH3C(O)CHC(CH2)O)(acac)* → Ni(acac)* + CH3C(O)CHC(CH2)O* ten times faster both ways raises the growth a few cycles later from 1.7e-05 to 3e-05, the most of 20 tried that pile up no residue, but that gain fades. Over the last 20 of 200 more cycles the mean growth is 9.5e-06 with that haste, and 1.1e-05 without. No other step was followed so long."}}, "RPBE": {"outcomes": {"50 to 250 °C": "no growth of NiAl, with solid C favoured", "275 to 325 °C": "no growth of NiAl, with solid Al2O3 favoured", "350 to 650 °C": "no growth of NiAl, with solid Al2O3 favoured; the co-reactant by itself, from the clean face, goes on depositing its own metal"}, "°C": [100, 150, 200, 250, 300, 350, 400], "Ni in a cycle": [0, 0, 0.0099, 0, 0, 0.0053, 0.013], "Al in a cycle": [0, 0, 0.01, 0, 0, 0.0054, 0.013], "Ni from the precursor alone, with no sink for its carbon": [0, 0, 0, 0, 0, 0, 0], "Ni from the precursor alone, if its residues can form solids, and its carbon graphite, with no barrier": [0, 0, 0, 0, 0, 0, 0], "atoms from Al(CH3CH(CH2)CH3)3 alone, in one dose after a long exposure of the clean face": [0.0054, 0, 0.017, 0.012, 0.12, 0.16, 0.2], "still_changing_in_the_last_cycle": "425, 475 to 500, 550 to 575 and 650 °C", "C left in broken ligands by its first dose": [11, 6.4, 4.5, 3.1, 3.3, 2.4, 0.92], "at_400_°C_where_the_cycles_give_no_growth": {"left_on_each_nm2": {"O*": 12, "Ni*": 1.4, "Al*": 0.7}, "most_limiting_step": "None was confirmed. Making Al(CH3CH(CH2)CH3)3* → Al(CH3CH(CH2)CH3)2* + CH3CH(CH2)CH3* ten times faster both ways raises the growth a few cycles later from 0.012 to 0.078, the most of 7 tried that pile up no residue, but that gain fades. Over the last 20 of 200 more cycles the mean growth is 9.9e-06 with that haste, and 0.0018 without. No other step was followed so long."}}, "rev-vdW-DF2, if every adsorbate crowds every other": {"50 to 650 °C": "no growth of NiAl, with solid C favoured; the co-reactant by itself, from the clean face, goes on depositing its own metal"}}, "one_simulated_cycle": {"about": "Cycle 100 of rev-vdW-DF2's simulation at 400 °C, on each nm². Only the largest amounts are given.", "doses": [{"dose": "Ni(acac)2", "gases_given_off_less_taken_up": {}, "left_after_its_purge": {"Al*": 10, "O*": 7.0, "Al(acac)*": 2.0, "CHCCHCC*": 1.4, "CHCC*": 0.29, "Al(CH3CH(CH2)CH3)(acac)*": 0.14}, "change_in_solids": {}}, {"dose": "Al(CH3CH(CH2)CH3)3", "gases_given_off_less_taken_up": {}, "left_after_its_purge": {"Al*": 10, "O*": 7.0, "Al(acac)*": 2.0, "CHCCHCC*": 1.4, "CHCC*": 0.29, "Al(CH3CH(CH2)CH3)(acac)*": 0.14}, "change_in_solids": {}}]}, "simulated_window_up_to_400_°C": {"rev-vdW-DF2": "none", "r²SCAN+rVV10": "none", "optB88-vdW": "none", "RPBE": "none", "agreement": "No functional has one.", "rev-vdW-DF2, if every adsorbate crowds every other": "none"}}